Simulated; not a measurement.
{"material": "amorphous Hf₇₉Zr₂₁ oxide", "family": "amorphous high-κ oxides", "design": {"base": "Hf", "second": "Zr", "second_percent": 21, "third": null, "third_percent": 0, "fourth": null, "fourth_percent": 0, "nitrogen": 0}, "nominal_atomic_percent": {"Hf": 26.33, "O": 66.67, "Zr": 7.0}, "method": "One cell of this glass, which learned potentials quenched from the melt and DFT then relaxed. One cell's values scatter about the glass's. Springs kept the hot anions from pairing. So fast a quench leaves more disorder than a real glass has, and the composition may really crystallise or unmix. VASP then calculated the cells in r²SCAN+rVV10 at one k-point, without spin. A cell counts as relaxed if no force is over 0.15 eV/Å. A learned potential proposes how the ions follow a strain or a field, and directions in which it slides are pinned. That can leave one cell's modulus a fifth too high. The moduli are Voigt's averages, an upper bound. Neighbours are counted within 1.32 times the cation's usual distance to its three nearest anions, and their means are over the cations. The mean bond length averages each kind of bond's median. The formation energy is from the elements' crystals and molecules, whose runs had their own cutoff and k-meshes, with no correction. The electrons' responses are plain r²SCAN's. The spectrum is of independent electrons on a finer mesh, with the empty bands raised by HSE06's shift. Tauc's line is fitted where α is 30,000 to 200,000 per cm, and no gap is given where it ends well below the cells' lowest transitions. The index is at 633 nm, from ε∞ in a finite field, with that spectrum's dispersion.", "check_against_measurements": {"summary": "Against measurements on dense films and bulk glasses of oxides and oxynitrides, this method's mean error, and its root-mean-square error in a change, were: density 1% low and 5% (45 cases); Young's modulus 18% low and 21% (29 cases); index 1% high and 3% (34 cases); dielectric constant κ 3% low and 37% (76 cases); Tauc gap 13% low and 23% (31 cases, and 1 with no value). Over amorphous materials of all sorts, they were 1% high and 2% for 50 bond lengths, and 1% high and 13% for 53 coordination numbers. No formation energy or thermal conductivity was compared.", "properties": {"density": {"bar": "met", "least_change_taken_as_resolved": "12%"}, "Young's modulus": {"bar": "missed, with an error in a change of 21% (23% among films), against a bar of 11% and 64% for predicting no change", "least_change_taken_as_resolved": "26%"}, "refractive index": {"bar": "missed, with an error in a change of 4.1% among films, against a bar of 3.5% and 19% for predicting no change", "least_change_taken_as_resolved": "7%"}, "dielectric constant κ": {"bar": "missed, with an error in a change of 37% (45% among films), against a bar of 15% and 90% for predicting no change", "least_change_taken_as_resolved": "57%"}, "Tauc gap": {"bar": "missed, with an error in a change of 23%, against a bar of 9% and 39% for predicting no change", "least_change_taken_as_resolved": "26%"}, "mean bond length": {"bar": "missed, with an error in a change of 2.7% among films, against a bar of 2% and 22% for predicting no change", "least_change_taken_as_resolved": "4%"}, "mean coordination number": {"bar": "missed, with an error in a change of 13% (15% among films), against a bar of 10% and 69% for predicting no change", "least_change_taken_as_resolved": "17%"}}}, "atoms_in_the_cell": {"Hf": 26, "O": 66, "Zr": 7}, "density_g_per_cm3": 8.435, "youngs_modulus_gpa": 120.802, "mean_coordination": 6.364, "mean_bond_length_angstrom": 2.112, "formation_energy_ev_per_atom": -3.718, "static_dielectric_constant": 18.15, "refractive_index": 2.092, "tauc_gap_ev": 5.525, "bulk_modulus_gpa": 125.97, "shear_modulus_gpa": 45.07, "electronic_dielectric_constant": 4.248, "hse06_gap_between_levels_at_gamma_ev": 5.389, "failures": [], "structure_from_the_learned_potential": {"cubic_cell_side_angstrom": 10.785, "positions_angstrom": {"Hf": [[3.776, 0.304, 10.689], [5.46, 10.6, 7.367], [6.98, 0.683, 10.254], [10.48, 2.596, 9.81], [6.897, 7.094, 8.415], [8.501, 8.612, 0.22], [1.681, 0.238, 8.334], [1.681, 8.372, 10.376], [7.541, 3.931, 10.326], [6.127, 2.375, 2.198], [8.306, 7.538, 3.855], [0.302, 7.465, 2.184], [9.886, 8.711, 7.487], [3.084, 2.376, 3.402], [6.023, 10.285, 4.129], [6.069, 5.407, 2.979], [0.562, 0.412, 5.054], [1.686, 5.165, 9.243], [0.033, 3.864, 1.765], [1.049, 3.317, 6.175], [9.634, 5.539, 7.685], [3.955, 5.188, 6.031], [4.297, 3.072, 8.591], [5.682, 2.51, 5.628], [9.021, 0.988, 2.025], [3.207, 4.947, 1.153]], "O": [[5.358, 1.062, 0.904], [7.327, 0.706, 3.019], [9.124, 8.302, 2.16], [8.896, 10.626, 0.318], [4.477, 3.643, 2.313], [6.771, 7.255, 2.498], [8.539, 2.409, 9.136], [1.968, 3.919, 2.409], [1.269, 2.356, 4.344], [2.029, 7.339, 3.514], [7.911, 5.571, 4.156], [9.753, 10.39, 6.393], [2.902, 1.647, 9.308], [10.034, 2.113, 5.726], [4.944, 1.392, 3.774], [0.737, 9.166, 8.573], [1.621, 1.309, 6.636], [5.223, 0.262, 9.345], [10.76, 1.721, 0.96], [10.456, 0.115, 3.171], [9.409, 2.885, 2.973], [2.31, 0.176, 3.695], [3.848, 3.326, 5.042], [5.292, 3.97, 7.019], [8.408, 7.087, 6.976], [3.805, 8.973, 0.054], [6.68, 3.42, 3.954], [4.732, 9.21, 2.865], [7.371, 8.986, 4.712], [7.711, 2.939, 6.331], [9.458, 3.987, 0.186], [4.538, 9.651, 5.533], [0.146, 7.078, 6.946], [7.883, 5.232, 8.772], [7.405, 0.201, 8.237], [1.934, 4.945, 5.32], [3.641, 4.504, 10.057], [1.169, 3.848, 10.683], [2.63, 4.169, 7.643], [10.421, 5.619, 2.412], [4.587, 6.287, 1.641], [10.295, 7.554, 4.208], [6.821, 7.231, 10.463], [10.169, 4.76, 5.78], [5.756, 8.7, 7.984], [6.586, 0.629, 5.804], [2.569, 7.081, 8.968], [8.584, 8.531, 8.991], [5.068, 6.362, 7.627], [3.023, 7.231, 5.967], [7.706, 2.089, 0.827], [4.556, 1.6, 7.132], [1.866, 6.459, 0.646], [4.966, 5.84, 4.526], [6.73, 4.32, 1.338], [0.126, 3.765, 8.112], [10.548, 1.025, 8.559], [1.369, 9.329, 5.421], [10.714, 6.079, 9.205], [1.64, 9.042, 1.762], [6.675, 9.625, 0.496], [3.356, 9.924, 7.992], [5.991, 2.81, 9.642], [1.714, 10.514, 10.482], [2.869, 1.346, 1.508], [10.573, 8.107, 0.224]], "Zr": [[1.267, 0.195, 1.764], [8.771, 1.353, 7.283], [1.063, 6.735, 5.216], [3.009, 9.045, 4.207], [5.373, 8.141, 1.124], [8.693, 3.711, 4.719], [3.802, 7.959, 7.646]]}}, "structure_relaxed_by_dft": {"cubic_cell_side_angstrom": 10.764, "positions_angstrom": {"Hf": [[3.769, 0.291, 10.661], [5.456, 10.58, 7.351], [6.967, 0.682, 10.226], [10.475, 2.602, 9.792], [6.899, 7.085, 8.395], [8.48, 8.576, 0.217], [1.68, 0.237, 8.306], [1.673, 8.346, 10.344], [7.537, 3.926, 10.302], [6.109, 2.365, 2.184], [8.279, 7.529, 3.866], [0.288, 7.461, 2.184], [9.865, 8.69, 7.463], [3.071, 2.371, 3.404], [6.005, 10.274, 4.124], [6.066, 5.392, 2.967], [0.544, 0.412, 5.04], [1.69, 5.163, 9.225], [0.029, 3.849, 1.775], [1.057, 3.306, 6.154], [9.625, 5.524, 7.667], [3.938, 5.181, 6.024], [4.29, 3.063, 8.569], [5.67, 2.512, 5.616], [8.995, 0.979, 2.019], [3.197, 4.924, 1.153]], "O": [[5.348, 1.051, 0.898], [7.301, 0.69, 3.001], [9.087, 8.273, 2.159], [8.865, 10.594, 0.324], [4.462, 3.63, 2.309], [6.742, 7.26, 2.515], [8.535, 2.422, 9.115], [1.962, 3.903, 2.41], [1.238, 2.368, 4.317], [2.018, 7.328, 3.504], [7.902, 5.559, 4.14], [9.745, 10.375, 6.375], [2.882, 1.641, 9.283], [10.016, 2.108, 5.72], [4.932, 1.388, 3.777], [0.724, 9.151, 8.557], [1.629, 1.308, 6.606], [5.209, 0.275, 9.317], [10.736, 1.713, 0.951], [10.432, 0.11, 3.162], [9.381, 2.869, 2.962], [2.295, 0.189, 3.699], [3.818, 3.312, 5.048], [5.288, 3.965, 7.011], [8.394, 7.083, 6.94], [3.786, 8.945, 0.047], [6.669, 3.405, 3.942], [4.716, 9.21, 2.861], [7.351, 8.982, 4.724], [7.694, 2.945, 6.323], [9.447, 3.99, 0.197], [4.527, 9.629, 5.537], [0.154, 7.059, 6.945], [7.876, 5.227, 8.743], [7.4, 0.194, 8.227], [1.926, 4.937, 5.308], [3.641, 4.49, 10.034], [1.178, 3.844, 10.675], [2.641, 4.155, 7.625], [10.413, 5.605, 2.442], [4.583, 6.262, 1.637], [10.267, 7.569, 4.207], [6.823, 7.196, 10.454], [10.155, 4.751, 5.766], [5.75, 8.687, 7.985], [6.586, 0.637, 5.791], [2.562, 7.068, 8.934], [8.566, 8.507, 8.967], [5.064, 6.348, 7.608], [3.019, 7.204, 5.945], [7.7, 2.091, 0.823], [4.549, 1.598, 7.113], [1.862, 6.438, 0.627], [4.963, 5.803, 4.516], [6.714, 4.303, 1.333], [0.154, 3.78, 8.1], [10.536, 1.039, 8.536], [1.363, 9.305, 5.426], [10.689, 6.071, 9.204], [1.638, 9.022, 1.758], [6.645, 9.594, 0.457], [3.352, 9.903, 7.992], [5.986, 2.8, 9.63], [1.704, 10.492, 10.454], [2.87, 1.335, 1.508], [10.547, 8.096, 0.231]], "Zr": [[1.264, 0.193, 1.752], [8.749, 1.357, 7.264], [1.051, 6.725, 5.204], [2.998, 9.031, 4.198], [5.356, 8.122, 1.133], [8.676, 3.706, 4.705], [3.806, 7.947, 7.619]]}}, "run_times": ["melt and quench on the learned potential PET-MAD-S 1.6 (with VASP's single points, to correct its pressure), 6 runs (99 to 102 atoms): 3,876 to 9,460 s each on 4 vCPUs (AMD EPYC, Intel Xeon).", "r²SCAN+rVV10 relaxation in VASP, 6 runs (99 to 102 atoms): 251 to 1,698 s each on 16 vCPUs (AMD EPYC, Intel Xeon).", "r²SCAN response to a field in VASP, 4 runs (99 to 102 atoms): 1,055 to 2,051 s each on 16 vCPUs (AMD EPYC, Intel Xeon).", "r²SCAN+rVV10 force constants in VASP, 4 runs (99 to 102 atoms): 820 to 1,633 s each on 16 vCPUs (AMD EPYC, Intel Xeon).", "r²SCAN+rVV10 elastic constants in VASP, 6 runs (99 to 102 atoms): 1,097 to 1,461 s each on 16 vCPUs (AMD EPYC, Intel Xeon).", "HSE06 levels in VASP, 4 runs (99 to 102 atoms): 182 to 304 s each on 16 vCPUs (AMD EPYC, Intel Xeon).", "r²SCAN optical spectrum in VASP, 4 runs (99 to 102 atoms): 573 to 910 s each on 16 vCPUs (AMD EPYC)."]}